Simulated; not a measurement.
{"formula": "YPuAs2", "space_group": "R-3m", "property": "orbital make-up of the electronic states", "method": {"name": "r²SCAN, with Löwdin's projections of the states", "program": "our DFT code", "known_error": "In our tests on 61 crystals, our DFT code and VASP agreed within 0.05 eV on a centre and 1 point on a share nine times in ten, but another choice of orbitals often changes a share by 10 to 60% of itself, and typically moves a centre by 0.1 eV, or by 0.3 for an early metal's d and 0.7 for a metal's p."}, "notes": ["Our DFT code projects the states on free atoms' orbitals, made orthogonal by Löwdin's method, and our own script averages over energy, so counts and shares are approximate.", "A shell's centre is the mean energy of the middle 80% of its filled states, over all its element's atoms, and its marks are the means around their 10% and 90% points. Its count includes its share of the bonds, so a formally empty shell has one too.", "Energies are from the Fermi level, and states are counted down to −12 eV, or −17 for Y 4d, Pu 6d, As 4s and As 4p. A shell may have gaps between its marks, so its centre is a mean and needn't be a level. Weight in a distant band can pull a mark far out, and the centre too.", "In reality the 5f states of Pu are much changed by spin–orbit coupling and by correlation, which are left out, so their figures are only a rough guide.", "Densities of states are of both spins, and are converged to about 5%, except beside narrow peaks and in dips. Those at the Fermi level are averaged over about 0.1 eV, so beside a steep edge they take in its tail.", "The rest of the states lies in shells that aren't named, such as most elements' outer s, or in no orbital, as between the atoms. Most metals' empty p shells aren't projected on, so their neighbours' counts and shares take in part of that weight.", "The d shells of Y and Pu are wide enough to take in part of the neighbours' states, so their weight in the filled states and at the Fermi level can be too high.", "The remaining notes are on the crystal's structure and ground state.", "A partly filled 5f shell has several states in r²SCAN, and a calculation can end in one that is up to 0.1 eV per atom above the lowest, with another gap and another ranking of the magnetic orders. In our tests, r²SCAN's volumes for metals with moments on plutonium ran from 6% too small to 10% too large.", "The ground state's moments on plutonium are the spins alone, without the orbital moments that spin–orbit coupling brings. The real moments on plutonium, and their order, may be quite different, and in many such metals they vanish.", "DFT can miss strong correlation in the 5f bands of plutonium, so the real states at the Fermi level may be quite different.", "r²SCAN can give a metal moments that are too large, or that the real one lacks, and can choose the wrong order."], "values": {"filled_shells": {"Y 4d": {"electrons_per_atom": 1.9, "centre_eV": null, "lower_mark_eV": null, "upper_mark_eV": -1.0}, "Pu 6d": {"electrons_per_atom": 2.2, "centre_eV": null, "lower_mark_eV": null, "upper_mark_eV": -1.2}, "Pu 5f": {"electrons_per_atom": 5.3, "centre_eV": -0.97, "lower_mark_eV": -2.0, "upper_mark_eV": -0.4}, "As 4s": {"electrons_per_atom": 1.4, "centre_eV": -10.28, "lower_mark_eV": -10.7, "upper_mark_eV": -9.5}, "As 4p": {"electrons_per_atom": 3.8, "centre_eV": -2.26, "lower_mark_eV": -3.6, "upper_mark_eV": -1.2}}, "states_at_the_fermi_level_per_eV_per_atom": 0.087, "mean_states_per_eV_per_atom_in_ranges_from_the_fermi_level": {"−1.5 to 0 eV": 1.0, "−0.3 to 0 eV": 0.15, "0 to 0.3 eV": 0.14, "0 to 1.5 eV": 0.53}, "shares_at_the_fermi_level_percent": {"As 4p": 27, "Pu 5f": 26, "Y 4d": 23, "Pu 6d": 22, "the rest": 2}, "states_at_the_fermi_level_per_eV_per_atom_of_its_element": {"Y 4d": 0.079, "Pu 6d": 0.077, "Pu 5f": 0.092, "As 4s": 0.0, "As 4p": 0.046}}, "structure": {"cell": {"a": 4.169, "c": 20.387}, "sites": [["Y", "3a", 0, 0, 0], ["Pu", "3b", 0, 0, 0.5], ["As", "6c", 0, 0, 0.2513]], "relaxed_in": "r²SCAN", "starting_structure": "a calculated one from the Alexandria database"}, "ground_state": {"method": "r²SCAN", "program": "our DFT code", "energy_above_hull_meV_per_atom": 3, "magnetic_order": "antiferromagnetic"}, "notes_on_the_results": {"notes": ["Part of Y 4d lies far down, among the s bands, which pull its lower mark down to −8.5 eV, and can pull its centre too, which comes out at −2.63 eV, so neither is given as a value.", "Part of Pu 6d lies far down, among the s bands, which pull its lower mark down to −10.3 eV, and can pull its centre too, which comes out at −3.48 eV, so neither is given as a value.", "Within 1.5 eV of the Fermi level the density of states, per eV and atom and averaged over about 0.1 eV, is highest (1.60) at −1.30 eV. It stays above half of that from −2.48 to −1.18 eV, which reaches beyond those 1.5 eV. Within 1.5 eV of the Fermi level it is lowest (0.080) at −0.05 eV.", "The remaining notes are on the crystal's structure and ground state.", "Spin–orbit coupling takes the ground state's density of states at the Fermi level from 0.09 to 0.20 per eV per atom."]}, "run_times": {"this_property": ["Our DFT code, r²SCAN single point with density of states (16 atoms, 150 k-points, 800-point k-mesh for the density of states, spin-polarised): 6.6 min on 16 vCPUs (Intel Xeon)."]}}